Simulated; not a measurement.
{"formula": "NbSe2", "space_group": "P-6m2", "property": "plasma frequency and Fermi velocity", "method": {"name": "r²SCAN+rVV10", "program": "The DFT code and BoltzTraP2 26.3.1", "known_error": "In our tests on 28 metals, its plasma frequencies missed the measured ones by 13% in the median and were mostly too high, most of all in the magnets Fe and FeSn, at 1.7 and 2.6 times the measured."}, "notes": ["BoltzTraP2 interpolated the bands from 532 irreducible k-points. The sums over the Fermi surface are at 300 K, without spin–orbit coupling. The plasma frequency is Drude's, unscreened. All electrons are taken to have one mean free path λ, which isn't calculated. Correlations that make electrons heavier are left out.", "These are the figures of the magnetic order that is given, and can change much with that order.", "The remaining notes are on the crystal's structure and ground state.", "r²SCAN+rVV10 can give a metal moments that are too large, or that the real one lacks, and can choose the wrong order."], "caution": "The crystal's structure or ground state is in some doubt; see the notes after the results.", "values": {"plasma_frequency_eV": 2.85, "rms_fermi_velocity_1e5_m_per_s": 3.34, "resistivity_times_mean_free_path_1e-16_ohm_m2": 23.6, "lowest_plasma_frequency_eV": 1.1, "highest_plasma_frequency_eV": 3.4, "resistivity_times_mean_free_path_along_best_axis_1e-16_ohm_m2": 16.6, "resistivity_times_mean_free_path_along_worst_axis_1e-16_ohm_m2": 155, "spin_polarisation_of_current_percent": 6}, "measured": ["Measured on NbSe2 (P63/mmc): plasma energy 2.71 eV (in the basal plane, conductivity sum rule to 8).", "Measured on NbSe2 (P63/mmc): plasma energy 1.21 eV (along c, from the integrated optical conductivity, on a single crystal)."], "structure": {"cell": {"a": 3.481, "c": 25.451}, "sites": [["Nb", "1a", 0, 0, 0], ["Nb", "1d", "1/3", "2/3", 0.5], ["Nb", "2g", 0, 0, 0.2474], ["Se", "2g", 0, 0, 0.4346], ["Se", "2h", "1/3", "2/3", 0.1827], ["Se", "2i", "2/3", "1/3", 0.0653], ["Se", "2i", "2/3", "1/3", 0.3123]], "relaxed_in": "r²SCAN+rVV10", "starting_structure": "a calculated one from the Materials Project"}, "ground_state": {"method": "r²SCAN+rVV10", "program": "dft", "energy_above_hull_meV_per_atom": 24, "magnetic_order": "ferromagnetic", "kind_of_order_is_decided_in_this_method": false}, "notes_on_the_results": {"notes": ["The plasma frequency is 3.40 eV in the ab plane and 1.10 along c, with a root mean square of 2.85.", "The resistivity times λ is 16.6 × 10⁻¹⁶ Ω m² in the ab plane and 155 along c, with a harmonic mean of 23.6.", "The mean plasma frequency is 2.08 eV for the majority spin and 1.95 eV for the minority spin, which add in squares. In these sums the two spins have 0.15 and 0.47 states per eV and atom, with root-mean-square velocities of 4.93 and 2.63 × 10⁵ m/s. With one relaxation time, the current's spin polarisation is 6%, in favour of the majority spin.", "The remaining notes are on the crystal's structure and ground state.", "The crystal lies 24 meV per atom above another structure of this formula, a measured one (COD 1539310) in space group P6_3/mmc.", "The magnetic order is undecided, since the lowest states are too close to rank with confidence."]}, "run_times": {"this_property": ["r²SCAN+rVV10 single point with band energies, 7 runs (12 atoms, 392 k-points, spin-polarised): from 42 s (bands at 42 k-points) to 1.9 min (bands at 532 k-points) on 16 vCPUs, summing to 9.3 min.", "BoltzTraP2, band interpolation and Boltzmann transport, 4 runs (12 atoms, 20 bands): from 7 s (210 irreducible k-points) to 13 s (80 irreducible k-points) on 4 vCPUs (Intel Xeon), summing to 40 s.", "Together these used 2.5 vCPU-hours."]}}